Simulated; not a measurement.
{"formula": "Y4IrPd2", "space_group": "R-3m", "property": "electric field gradients and quadrupole couplings", "method": {"name": "r²SCAN", "program": "our DFT code", "known_error": "These runs use's own PAW data, which differ from the ground state's."}, "notes": ["The gradients are for atoms at rest. Vzz is the tensor's principal value of largest size. A coupling is the size of eQVzz/h, for the isotope's tabulated quadrupole moment Q (Stone, IAEA, INDC(NDS)-0833, 2021). A site's number counts its element's sites in the structure's order.", "Spin–orbit coupling is left out, which can move the gradients at and beside Ir. In our tests it moved some heavy elements' by next to nothing, and Bi's in Bi₂Se₃ by over half."], "caution": "Some of these results are doubtful; see the notes after them.", "values": {"sites": {"Y1": {"Vzz_1e21_V_per_m2": -6.24, "asymmetry": 0.0}, "Y2": {"Vzz_1e21_V_per_m2": 6.41, "asymmetry": 0.0}, "Ir": {"Vzz_1e21_V_per_m2": 3.21, "asymmetry": 0.0, "Vzz_axis": "along c (towards a neighbouring Y)", "isotope": "191Ir", "quadrupole_coupling_size_MHz": 63.4, "highest_NQR_line_MHz": 31.7}, "Pd": {"Vzz_1e21_V_per_m2": -3.99, "asymmetry": 0.0, "isotope": "105Pd", "quadrupole_coupling_size_MHz": 63.7, "highest_NQR_line_MHz": 19.1}}}, "structure": {"cell": {"a": 4.868, "c": 24.16}, "sites": [["Y", "6c", 0, 0, 0.1226], ["Y", "6c", 0, 0, 0.3734], ["Ir", "3a", 0, 0, 0], ["Pd", "6c", 0, 0, 0.2496]], "relaxed_in": "r²SCAN", "starting_structure": "a calculated one from the Alexandria database"}, "ground_state": {"method": "r²SCAN", "program": "our DFT code", "energy_above_hull_meV_per_atom": 77, "magnetic_order": "none"}, "notes_on_the_results": {"notes": ["By Löwdin's projections in our DFT code, Ir's d orbitals hold 8.13 electrons, and dxy + dx²−y² − (dxz + dyz)/2 − dz² is +0.04, with z along the axis of Vzz. These counts move charge from anions to cations, so they compare only between sites with like neighbours, and to about 0.03 electron. A positive imbalance makes Vzz more positive, but uneven p orbitals, which aren't counted, often outweigh it.", "The gradient at Pd is what is left of large parts that cancel. In our repeats of gradients over 0.3 × 10²¹ V/m² that passed our other checks, our DFT code's and VASP's sizes differed by over a quarter at 3 of 36 sites of Pd.", "The gradient at Ir is less sure than the known error says.", "At Y1, Y2 and Pd, a coarser mesh of k-points may change the gradient by up to a quarter, or by 0.04 × 10²¹ V/m² where it is small."]}, "run_times": {"this_property": ["Our DFT code, r²SCAN single point with electric field gradients (7 atoms, 2,916 k-points): 78 s on 4 vCPUs (Intel Xeon).", "Our DFT code, r²SCAN single point with electric field gradients on a coarser k-mesh as a check (7 atoms, 1,323 k-points): 30 s on 4 vCPUs (Intel Xeon).", "Our DFT code, r²SCAN single point (7 atoms, 500 k-points): 16 s on 4 vCPUs (Intel Xeon).", "Together these used 8.3 vCPU-minutes."]}}